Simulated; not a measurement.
{"formula": "Pb2O3", "space_group": "Cmcm", "property": "Seebeck coefficient against doping and temperature", "of": {"carriers": "holes"}, "method": {"name": "Boltzmann equation at a constant relaxation time, on r²SCAN's bands with spin–orbit coupling and without rVV10", "program": "The DFT code and BoltzTraP2 26.3.1", "known_error": "In our only tests with gaps over 1 eV in r²SCAN, on three oxides and TiCoSb, whose gaps reach 2.2 eV, it fell short of all 14 measured coefficients, typically by a third. Our checks add no k-points between the lines that a note describes, so a value can occasionally be off by several times what they show, above all where many bands cross near an edge, as in a supercell."}, "notes": ["Each mass is that of one parabolic band with as many holes and the same conductivity or Seebeck coefficient.", "The values without an axis are for grains of all orientations side by side.", "While one sign of carrier conducts, the coefficient depends on how the relaxation time changes with energy, and not on its length. The second set of values has scattering in proportion to the density of states, which in doped crystals missed measurements by more, nearly always falling short, and sometimes had the wrong sign.", "Doping only moves the Fermi level in the static crystal's bands, which is crude at 10²¹ per cm³. Phonon drag and polarons are left out, and whether the crystal can be so doped or so heated isn't calculated.", "The remaining notes are on the crystal's structure and ground state.", "The gap in r²SCAN+rVV10 is typically 20 to 30% too narrow, by our tests."], "caution": "Some of these results are doubtful; see the notes after them.", "values": {"net_doping_per_cm3": [1e+18, 1e+19, 1e+20, 1e+21], "seebeck_coefficient_microvolt_per_K": {"300 K": [660, 462, 276, 134], "600 K": [783, 585, 388, 203], "900 K": [780, 632, 434, 240]}, "seebeck_coefficient_with_scattering_by_density_of_states_microvolt_per_K": {"300 K": [559, 361, 171, 46], "600 K": [698, 500, 306, 149], "900 K": [138, 575, 389, 213]}, "seebeck_coefficient_by_axis_microvolt_per_K": {"a": {"300 K": [650, 453, 265, 120], "600 K": [767, 569, 372, 188], "900 K": [782, 620, 423, 230]}, "b": {"300 K": [null, null, null, null], "600 K": [null, null, null, null], "900 K": [null, null, null, null]}, "c": {"300 K": [null, null, null, null], "600 K": [null, null, null, null], "900 K": [null, null, null, null]}}, "conductivity_over_relaxation_time_1e18_per_ohm_m_s": {"300 K": [0.016, 0.16, 1.5, null], "600 K": [null, null, null, null], "900 K": [0.01, 0.097, 0.96, 9.2]}, "conductivity_over_relaxation_time_by_axis_1e18_per_ohm_m_s": {"a": {"300 K": [0.024, 0.24, 2.3, 16], "600 K": [0.015, 0.15, 1.5, 13], "900 K": [0.013, 0.12, 1.2, 11]}, "b": {"300 K": [null, null, null, null], "600 K": [null, null, null, null], "900 K": [null, null, null, null]}, "c": {"300 K": [null, null, null, null], "600 K": [null, null, null, null], "900 K": [null, null, null, null]}}, "undoped_seebeck_coefficient_microvolt_per_K": {"600 K": -661, "900 K": -450}, "undoped_seebeck_coefficient_with_scattering_by_density_of_states_microvolt_per_K": {"600 K": -1051, "900 K": -698}, "undoped_seebeck_coefficient_by_axis_microvolt_per_K": {"a": {"600 K": -483, "900 K": -367}, "b": {"600 K": -942, "900 K": -620}, "c": {"600 K": null, "900 K": null}}, "undoped_conductivity_over_relaxation_time_1e18_per_ohm_m_s": {"600 K": 3.9e-05, "900 K": 0.0043}, "undoped_conductivity_over_relaxation_time_by_axis_1e18_per_ohm_m_s": {"a": {"600 K": 3.8e-05, "900 K": 0.0042}, "b": {"600 K": 4.3e-05, "900 K": 0.0046}, "c": {"600 K": null, "900 K": null}}, "undoped_carriers_of_each_sign_per_cm3": {"600 K": 650000000000000.0, "900 K": 7.9e+16}, "fermi_level_below_the_valence_band_top_eV": {"300 K": [-0.13, -0.07, 0.0, 0.08], "600 K": [-0.33, -0.21, -0.09, 0.04], "900 K": [-0.56, -0.38, -0.2, -0.01]}, "conductivity_mass_in_electron_masses": {"300 K": [1.8, 1.8, 1.9, null], "600 K": [null, null, null, null], "900 K": [2.9, 2.9, 2.9, 3.0]}, "seebeck_mass_in_electron_masses": {"300 K": [3.6, 3.7, 3.9, 5.2], "600 K": [4.7, 4.7, 4.7, 4.9], "900 K": [4.5, 4.5, 4.5, 4.5]}, "highest_power_factor_over_relaxation_time_1e10_W_per_m_K2_s": {"300 K": null, "600 K": null, "900 K": 53}, "doping_at_that_power_factor_per_cm3": {"300 K": null, "600 K": null, "900 K": 1e+21}, "seebeck_coefficient_at_that_power_factor_microvolt_per_K": {"300 K": null, "600 K": null, "900 K": 240}, "gap_of_these_bands_eV": 1.27}, "structure": {"cell": {"a": 3.341, "b": 11.045, "c": 8.15}, "sites": [["Pb", "4a", 0, 0, 0], ["Pb", "4c", 0, 0.2707, 0.25], ["O", "4c", 0, 0.9247, 0.25], ["O", "8f", 0, 0.3729, 0.5358]], "relaxed_in": "r²SCAN+rVV10", "starting_structure": "a calculated one from the Alexandria database"}, "ground_state": {"method": "r²SCAN+rVV10", "program": "dft", "energy_above_hull_meV_per_atom": 16, "magnetic_order": "none"}, "notes_on_the_results": {"notes": ["The undoped crystal's own electrons and holes change the coefficient by 10 μV/K or more up to 10¹⁸ per cm³ at 900 K, and the second set's often at heavier doping and lower temperature too. Those values hang on the gap, and on giving electrons and holes the same relaxation time. r²SCAN usually makes a gap too narrow. HSE06 gives these bands a gap of 1.86 eV.", "The bands have a gap of 1.27 eV, against a gap of 1.28 eV without spin–orbit coupling.", "Within 0.3 eV of their top, the valence bands have maxima at a point near k = (0.17, 0.01, 0) (2 valleys) and at a point near k = (0.02, 0.99, 0.37) (2 valleys, 0.07 eV lower). Here k is in the reciprocal axes of the conventional cell. Valleys with a barrier of under 15 meV between them count as one. Where two bands cross, the interpolation can make the crossing look like a valley.", "The sums count the calculated bands' states within 1.2 eV of the band edges, with BoltzTraP2's limit on the Fermi function's argument (fd._FD_XMAX) set to 60. For the second set, our script finds the mean squared velocity at each energy in bins of 0.005 meV, on up to eight randomly shifted k-meshes.", "BoltzTraP2 interpolated the bands from 692 k-points that symmetry leaves distinct, and misses further points near the edges by about 1 meV. The crystal's lattice planes lie up to 8.2 Å apart, so each k-point near a band edge was put on a line of 12 across the zone, at right angles to those planes. As a check, the sums were repeated with lines of half as many, and with a Fourier series that is smoother from one line to the next, each time with other random shifts. That changes the given tables of Seebeck coefficients and conductivities by 5% or less, with a coefficient's size taken as at least 86 μV/K and at most 500. Any that it changes by over 5%, or doesn't give, is null, as is an axis's coefficient wherever its conductivity is. So is any mass or power factor that rests on one, or itself changes by over 10%, or whose best doping isn't settled.", "The undoped values hang on the gap, and the coefficient above all on the assumption that electrons and holes have the same relaxation time. At 600 and 900 K they hold only for a perfect crystal, since a real one's defects can outnumber so few carriers. At 300 K so few carriers cross the gap that they aren't given.", "The highest power factor is sought among the dopings of 10¹⁷ to 10²¹ per cm³ that give the coefficient the carriers' own sign, and leave the Fermi level within 0.5 eV of the gap. At 900 K it is still rising at one of those limits.", "The remaining notes are on the crystal's structure and ground state.", "The crystal lies 16 meV per atom above another structure of this formula, one from the Materials Project in space group P2_1/c."]}, "run_times": {"this_property": ["r²SCAN single point, 2 runs (10 atoms): 6 s (81 k-points) and 12 s (288 k-points) on 4 vCPUs (AMD EPYC).", "r²SCAN single point with band energies, 2 runs (10 atoms, 81 k-points): 7 s (bands at 15 k-points) and 13 s (bands at 102 k-points) on 4 vCPUs (AMD EPYC).", "r²SCAN+SOC single point with band energies, 3 runs (10 atoms, 81 k-points): from 11 s (bands at 66 k-points) to 31 s (bands at 187 k-points) on 16 vCPUs (Intel Xeon), summing to 57 s.", "r²SCAN+SOC single point with band energies, 2 runs (10 atoms, 81 k-points): 65 s (bands at 219 k-points) and 3.8 min (bands at 218 k-points) on 4 vCPUs (Intel Xeon).", "BoltzTraP2, band interpolation and Boltzmann transport, 3 runs (10 atoms, 7 bands): from 12 s to 17 s (both of those: 692 irreducible k-points) on 4 vCPUs (AMD EPYC), summing to 43 s.", "BoltzTraP2, band interpolation and search for valleys (10 atoms, 7 bands, 261 irreducible k-points): 4 s on 4 vCPUs (AMD EPYC).", "Together these used 40 vCPU-minutes."]}}